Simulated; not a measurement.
{"fragment": "CH2", "formula": "CH2", "face": "Al₃Sc(111)", "about": "Part of a network of reactions for the thermal atomic layer deposition of Al3Sc on itself. The slab was cut from the crystal at rev-vdW-DF2's lattice (a = 4.094 Å), and is 7.3 Å thick, with its lowest 50% of atoms held and Al and Sc outermost. In rev-vdW-DF2 it had the lowest surface energy of 9 endings of 5 low-index faces that aren't polar, each in its smallest cell, at chemical potentials midway between those of the film's equilibria with its two neighbouring solids. In rev-vdW-DF2's tests of this slab with Cl, CO and an adatom, a finer k-mesh than the energies' moved an energy of adsorption by up to 0.03 eV (2.3%), a wider cell (where the site was the same) by 0.04 eV (2.8%), and more held layers by 0.11 eV (7.6%), where the percentages are of those energies' mean size.", "method": "Plane-wave PAW DFT. rev-vdW-DF2 made the structures and vibrations, from starts that learned potentials proposed, and r²SCAN+rVV10, optB88-vdW and RPBE are single points on those structures. optB88-vdW is close kin to rev-vdW-DF2, so their agreement shows little, and RPBE has no dispersion, so it binds large fragments too weakly. A star marks what is adsorbed. Each fragment is alone in its cell on a clean face, where a film that grows is crowded and rough. Energies are electronic, with no zero-point energy unless they say so. The slab is Al48Sc16, with its lowest 32 atoms held, in a cell of 1.16 nm² by 22.5 Å, with a dipole correction. Its k-mesh is 2×2 shifted for structures and 3×3 shifted for energies, which are extrapolated from a Gaussian smearing of 0.2 eV. Each energy had a search for lower electronic states. rev-vdW-DF2's also tested for a magnet, and the other methods have spin only where it found one. Free molecules and solids were relaxed in rev-vdW-DF2 too, in cells and meshes of their own, and each method has one cutoff for them and the slab. Atoms count as bonded within 1.22 times the sum of their covalent radii plus 0.1 Å, and hollows of different stacking aren't told apart. Wavenumbers are with the slab held still, so by the reduced mass the stretch of a bond to one of its atoms is too low, by up to about half where that atom is much the lighter.", "search": "The learned potential PET-MAD relaxed 32 starts, which were made by docking it at random sites. It then tried 16 changes to the lowest. Another learned potential relaxed 96 more starts. DFT relaxed 2 of the proposed structures.", "known_errors": ["Against 9 binding energies of H, O and small molecules on Ru, Rh and Ir, derived from measurements, the mean absolute error was 0.33 eV (29% of the mean size) in rev-vdW-DF2, 0.49 (43%) in r²SCAN+rVV10, 0.33 (29%) in optB88-vdW and 0.29 (25%) in RPBE. In rev-vdW-DF2, all of them were too strong. RPBE's error is mostly that of NH₃ and two alkanes, which it binds too weakly or not at all. In rev-vdW-DF2, 7 differences between them of over 0.2 eV (0.61 on average) were 25% off, and 100% had the right sign. So rev-vdW-DF2 missed our pass mark (0.2 eV and 25%, with differences under 50% off and 85% right in sign). Trends between faces are barely tested. No measured case had a halogen, a precursor or a large ligand, or was on Mo or a compound.", "A random 75 early fragments were searched again, about three times as hard and from another seed. In rev-vdW-DF2 that found a state over 0.1 eV lower (3% of a mean formation energy) in 6 of them, by at most 0.8 eV. The larger ones among them had had about 50 to 65 starts on PET-MAD, where later ones have 112."], "formation_energy_eV": {"reaction": "CH4(g) → CH2* + H2(g)", "rev-vdW-DF2": 0.4, "r²SCAN+rVV10": 0.4, "optB88-vdW": 0.36, "RPBE": 0.85, "range": "0.49 eV, 98% of their mean size (0.04 eV without RPBE)", "signs": "agree"}, "in_rev-vdW-DF2": {"bonded": "C to 2 Al and 1 Sc; H to 1 Sc", "bonds_to_the_slab_Å": {"C1–Al(s)": [2.1, 2.1], "C1–Sc(s)": [2.23], "H3–Sc(s)": [2.14]}, "own_bonds_Å": {"C1–H2": 1.1, "C1–H3": 1.12}, "bader_charge_e": -1.4, "bader_charges_e": {"C1": -1.42, "H2": 0.05, "H3": -0.04}, "work_function_eV": {"clean": 4.43, "with_it": 4.27}, "d_band_centre_of_the_bonded_atoms_when_clean_eV": 1.95, "largest_move_of_a_slab_atom_Å": 0.14, "wavenumbers_cm-1": "323 345 458 594 658 725 1396 2730 3019", "structure_Å": "C1 0.00 0.00 1.26; H2 -0.66 -0.38 2.05; H3 0.84 0.48 1.83; Sc(s) 1.48 0.85 -0.18; Al(s) -1.41 0.95 0.03; Al(s) 0.13 -1.71 0.04"}, "run_times": ["a search for a fragment's poses with the learned potential PET-MAD (67 atoms): 93 s on 16 vCPUs (AMD EPYC).", "relaxations with a learned potential, and not DFT (67 atoms): 8 s on one shared H100.", "rev-vdW-DF2 relaxation of a slab, 3 runs (64 to 67 atoms): 17 to 38 s each on 16 vCPUs (AMD EPYC, Intel Xeon).", "rev-vdW-DF2 single point on a slab, with a search for lower electronic states, 3 runs (64 to 67 atoms): 12 to 207 s each on 16 vCPUs (AMD EPYC).", "r²SCAN+rVV10 single point on a slab, with a search for lower electronic states, 2 runs (64 to 67 atoms): 69 to 118 s each on 16 vCPUs (AMD EPYC, Intel Xeon).", "optB88-vdW single point on a slab, with a search for lower electronic states, 2 runs (64 to 67 atoms): 29 to 32 s each on 16 vCPUs (AMD EPYC).", "RPBE single point on a slab, with a search for lower electronic states, 2 runs (64 to 67 atoms): 21 to 25 s each on 16 vCPUs (AMD EPYC).", "rev-vdW-DF2 force constants of an adsorbate by finite differences in the DFT code (67 atoms): 253 s on 16 vCPUs (AMD EPYC)."]}